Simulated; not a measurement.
{"formula": "TlCr2Br6", "space_group": "P-31m", "property": "band gap", "method": {"name": "HSE06, without phonons or spin–orbit coupling", "program": "dft", "known_error": "In our tests on 44 magnetic insulators of 3d metals, HSE06 missed the measured gap, mostly an edge of absorption, by 0.7 eV on average, and was usually too wide."}, "notes": ["Spin–orbit coupling, which is left out, may narrow or close this gap.", "In our tests on 202 insulators with thallium, it took 0.15 eV off the gap in the median, and up to 1.0.", "HSE06 can hold up moments and open a false gap in a compound that is really a metal, as many with one d electron or a mixed valence are.", "HSE06 with spin–orbit coupling isn't set up here for magnets.", "The remaining notes are on the crystal's structure and ground state.", "r²SCAN+U+rVV10 can choose the wrong magnetic order, or give one to a crystal that really has none."], "caution": "The crystal's structure or ground state is in some doubt; see the notes after the results.", "values": {"band_gap_eV": 0.2, "gap_type": "direct", "valence_top_at": "L", "conduction_bottom_at": "L", "least_direct_gap_eV": 0.2, "band_gap_with_spin_orbit_eV": null, "sizes_of_the_largest_moments_within_atomic_spheres_μB": {"Cr": 3.3}}, "structure": {"cell": {"a": 6.692, "c": 7.103}, "sites": [["Tl", "1a", 0, 0, 0], ["Cr", "2d", "1/3", "2/3", 0.5], ["Br", "6k", 0.3701, 0, 0.2926]], "relaxed_in": "r²SCAN+U+rVV10 (U = 1 eV on Cr)", "starting_structure": "a calculated one from the Alexandria database"}, "ground_state": {"method": "r²SCAN+U+rVV10", "program": "dft", "energy_above_hull_meV_per_atom": 57, "band_gap_eV": 0.0, "band_gap_with_spin_orbit_eV": 0.0, "magnetic_order": "ferromagnetic", "kind_of_order_is_decided_in_this_method": false}, "notes_on_the_results": {"notes": ["Both edges belong to the majority spin.", "The remaining notes are on the crystal's structure and ground state.", "The magnetic order is undecided, since the lowest states are too close to rank with confidence.", "In its magnetic order, a distortion strains the crystal by up to 1.6% and shifts atoms by up to 0.07 Å, which is averaged out in the structure that is given.", "The crystal comes out as a metal with its U, which suits insulators: a U favours moments, and an order of charges or orbitals that would open a gap can be missed."]}, "run_times": {"this_property": ["HSE06 single point with band energies, 4 runs (9 atoms, 4×4×4 k-mesh, spin-polarised): from 29 s (bands at 5 k-points) to 67 s (bands at 17 k-points) on 16 vCPUs, summing to 3.5 min.", "HSE06 single point with band energies (9 atoms, 4×4×4 k-mesh, bands at 5 k-points, spin-polarised): 53 s on 32 vCPUs (Intel Xeon).", "PBEsol+U single point, 2 runs (9 atoms, 12 k-points, spin-polarised): 7 s each on 4 vCPUs (Intel Xeon).", "PBEsol+U search for the lowest filling of the orbitals (9 atoms, 12 k-points, spin-polarised, light settings): 35 s on 4 vCPUs (Intel Xeon).", "Together these used 87 vCPU-minutes."]}}